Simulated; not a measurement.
{"material": "amorphous Si₆₅B₁₇Al₁₀Li₈ oxide", "family": "silicate glasses and oxynitrides", "design": {"base": "Si", "second": "B", "second_percent": 17, "third": "Al", "third_percent": 10, "fourth": "Li", "fourth_percent": 8, "nitrogen": 0}, "nominal_atomic_percent": {"Al": 3.64, "B": 6.19, "Li": 2.91, "O": 63.57, "Si": 23.68}, "method": "One cell of this glass, which learned potentials quenched from the melt and DFT then relaxed. One cell's values scatter about the glass's. Springs kept the hot anions from pairing. So fast a quench leaves more disorder than a real glass has, and the composition may really crystallise or unmix. VASP then calculated the cells in r²SCAN+rVV10 at one k-point, without spin. A cell counts as relaxed if no force is over 0.15 eV/Å. A learned potential proposes how the ions follow a strain or a field, and directions in which it slides are pinned. That can leave one cell's modulus a fifth too high. The moduli are Voigt's averages, an upper bound. Neighbours are counted within 1.32 times the cation's usual distance to its three nearest anions, and their means are over the cations. The mean bond length averages each kind of bond's median. The formation energy is from the elements' crystals and molecules, whose runs had their own cutoff and k-meshes, with no correction. The electrons' responses are plain r²SCAN's. The spectrum is of independent electrons on a finer mesh, with the empty bands raised by HSE06's shift. Tauc's line is fitted where α is 30,000 to 200,000 per cm, and no gap is given where it ends well below the cells' lowest transitions. The index is at 633 nm, from ε∞ in a finite field, with that spectrum's dispersion.", "check_against_measurements": {"summary": "Against measurements on dense films and bulk glasses of oxides and oxynitrides, this method's mean error, and its root-mean-square error in a change, were: density 1% low and 5% (45 cases); Young's modulus 18% low and 21% (29 cases); index 1% high and 3% (34 cases); dielectric constant κ 3% low and 37% (76 cases); Tauc gap 13% low and 23% (31 cases, and 1 with no value). Over amorphous materials of all sorts, they were 1% high and 2% for 50 bond lengths, and 1% high and 13% for 53 coordination numbers. No formation energy or thermal conductivity was compared.", "properties": {"density": {"bar": "met", "least_change_taken_as_resolved": "12%"}, "Young's modulus": {"bar": "missed, with an error in a change of 21% (23% among films), against a bar of 11% and 64% for predicting no change", "least_change_taken_as_resolved": "26%"}, "refractive index": {"bar": "missed, with an error in a change of 4.1% among films, against a bar of 3.5% and 19% for predicting no change", "least_change_taken_as_resolved": "7%"}, "dielectric constant κ": {"bar": "missed, with an error in a change of 37% (45% among films), against a bar of 15% and 90% for predicting no change", "least_change_taken_as_resolved": "57%"}, "Tauc gap": {"bar": "missed, with an error in a change of 23%, against a bar of 9% and 39% for predicting no change", "least_change_taken_as_resolved": "26%"}, "mean bond length": {"bar": "missed, with an error in a change of 2.7% among films, against a bar of 2% and 22% for predicting no change", "least_change_taken_as_resolved": "4%"}, "mean coordination number": {"bar": "missed, with an error in a change of 13% (15% among films), against a bar of 10% and 69% for predicting no change", "least_change_taken_as_resolved": "17%"}}}, "atoms_in_the_cell": {"Al": 4, "B": 5, "Li": 3, "O": 63, "Si": 24}, "density_g_per_cm3": 2.312, "youngs_modulus_gpa": 69.551, "mean_coordination": 3.861, "mean_bond_length_angstrom": 1.654, "formation_energy_ev_per_atom": -2.892, "static_dielectric_constant": 4.524, "refractive_index": 1.5, "tauc_gap_ev": 7.361, "bulk_modulus_gpa": 45.707, "shear_modulus_gpa": 27.901, "electronic_dielectric_constant": 2.225, "hse06_gap_between_levels_at_gamma_ev": 6.828, "failures": [], "structure_from_the_learned_potential": {"cubic_cell_side_angstrom": 11.031, "positions_angstrom": {"Al": [[1.688, 5.963, 3.483], [3.086, 10.516, 3.117], [8.886, 2.164, 4.38], [5.154, 4.031, 7.652]], "B": [[5.938, 1.55, 8.464], [1.209, 8.857, 7.08], [4.067, 0.865, 1.041], [3.377, 8.376, 10.598], [5.897, 0.216, 10.594]], "Li": [[10.36, 4.942, 5.336], [4.174, 2.865, 2.99], [6.215, 2.852, 10.776]], "O": [[10.804, 4.999, 10.692], [1.429, 5.644, 8.752], [4.289, 9.232, 2.925], [3.785, 7.885, 9.433], [3.892, 0.975, 2.39], [9.714, 0.623, 8.779], [1.356, 4.986, 6.324], [7.151, 7.56, 6.682], [0.768, 7.543, 7.034], [9.241, 7.672, 2.844], [10.392, 2.772, 1.088], [0.158, 0.714, 4.76], [9.147, 7.612, 8.41], [0.451, 10.995, 10.733], [1.921, 2.696, 5.181], [5.99, 9.921, 10.908], [6.391, 7.395, 10.017], [8.046, 3.618, 3.883], [3.812, 3.856, 6.6], [5.878, 4.054, 2.552], [3.219, 6.779, 7.098], [2.347, 10.348, 4.66], [1.2, 4.817, 2.281], [1.749, 3.374, 0.175], [10.298, 3.074, 4.986], [2.41, 9.184, 7.653], [4.971, 6.527, 2.429], [7.612, 5.099, 9.191], [5.33, 1.117, 0.463], [6.385, 0.638, 9.418], [5.429, 2.728, 8.882], [9.413, 7.74, 5.566], [7.527, 10.08, 7.458], [0.483, 9.822, 6.489], [0.178, 6.483, 4.217], [6.296, 10.106, 5.465], [6.724, 4.121, 6.893], [2.492, 7.298, 2.68], [8.951, 7.125, 0.153], [9.072, 1.299, 2.875], [8.959, 5.533, 6.891], [5.056, 5.441, 8.704], [1.714, 10.376, 2.023], [0.242, 1.944, 7.105], [7.941, 5.565, 2.027], [8.957, 3.102, 7.956], [4.349, 8.088, 0.625], [2.928, 5.016, 4.328], [3.101, 0.483, 0.147], [8.953, 0.759, 0.255], [7.822, 2.981, 1.246], [2.147, 6.022, 0.14], [2.299, 9.109, 10.821], [8.189, 1.108, 5.578], [5.018, 8.79, 7.352], [9.392, 9.478, 10.214], [10.988, 2.677, 9.526], [3.708, 4.334, 1.491], [6.084, 1.245, 7.146], [11.0, 9.179, 4.029], [0.167, 7.535, 10.047], [6.973, 8.033, 1.479], [5.831, 5.15, 0.181]], "Si": [[2.181, 4.654, 1.06], [6.215, 5.784, 9.72], [9.621, 7.919, 9.931], [9.919, 10.992, 10.246], [0.771, 10.262, 4.938], [5.103, 5.134, 1.637], [7.12, 0.243, 6.352], [10.19, 2.091, 8.274], [8.328, 7.093, 1.652], [6.479, 9.035, 6.72], [10.231, 7.772, 4.154], [6.041, 8.369, 0.217], [1.695, 6.231, 7.293], [8.037, 4.425, 7.72], [9.076, 1.886, 1.414], [3.65, 8.157, 7.837], [1.805, 10.534, 0.457], [0.857, 6.092, 10.175], [8.719, 7.164, 6.9], [7.523, 4.057, 2.474], [3.947, 7.801, 2.357], [0.442, 2.116, 5.509], [0.154, 3.422, 10.901], [2.602, 4.12, 5.616]]}}, "structure_relaxed_by_dft": {"cubic_cell_side_angstrom": 11.023, "positions_angstrom": {"Al": [[1.687, 5.957, 3.475], [3.086, 10.513, 3.123], [8.885, 2.158, 4.377], [5.149, 4.04, 7.649]], "B": [[5.942, 1.552, 8.451], [1.207, 8.861, 7.075], [4.057, 0.87, 1.043], [3.363, 8.361, 10.599], [5.884, 0.224, 10.588]], "Li": [[10.361, 4.953, 5.353], [4.178, 2.869, 3.003], [6.177, 2.878, 10.774]], "O": [[10.8, 4.995, 10.679], [1.431, 5.643, 8.741], [4.289, 9.232, 2.918], [3.761, 7.872, 9.428], [3.884, 0.982, 2.396], [9.704, 0.618, 8.77], [1.351, 4.985, 6.311], [7.146, 7.54, 6.681], [0.764, 7.543, 7.026], [9.235, 7.665, 2.848], [10.394, 2.756, 1.08], [0.161, 0.715, 4.74], [9.139, 7.596, 8.408], [0.436, 10.986, 10.736], [1.924, 2.691, 5.177], [5.959, 9.923, 10.919], [6.385, 7.399, 10.007], [8.034, 3.607, 3.888], [3.808, 3.85, 6.6], [5.872, 4.043, 2.55], [3.217, 6.779, 7.077], [2.353, 10.332, 4.67], [1.2, 4.81, 2.275], [1.756, 3.373, 0.163], [10.294, 3.078, 4.972], [2.414, 9.182, 7.637], [4.979, 6.524, 2.435], [7.611, 5.101, 9.183], [5.317, 1.134, 0.457], [6.371, 0.625, 9.402], [5.431, 2.734, 8.87], [9.407, 7.735, 5.565], [7.539, 10.063, 7.461], [0.473, 9.83, 6.489], [0.183, 6.476, 4.216], [6.308, 10.086, 5.463], [6.714, 4.133, 6.88], [2.491, 7.289, 2.676], [8.948, 7.109, 0.156], [9.067, 1.298, 2.871], [8.966, 5.521, 6.887], [5.049, 5.447, 8.697], [1.711, 10.376, 2.036], [0.235, 1.942, 7.09], [7.925, 5.564, 2.03], [8.938, 3.089, 7.947], [4.344, 8.071, 0.628], [2.927, 5.009, 4.319], [3.093, 0.476, 0.149], [8.931, 0.76, 0.249], [7.82, 2.987, 1.241], [2.155, 6.024, 0.137], [2.287, 9.092, 10.838], [8.214, 1.094, 5.582], [5.026, 8.788, 7.367], [9.373, 9.465, 10.208], [10.978, 2.677, 9.508], [3.711, 4.332, 1.49], [6.1, 1.246, 7.131], [11.002, 9.167, 4.031], [0.17, 7.537, 10.041], [6.97, 8.031, 1.478], [5.834, 5.147, 0.179]], "Si": [[2.187, 4.651, 1.053], [6.212, 5.789, 9.712], [9.614, 7.909, 9.927], [9.898, 10.979, 10.239], [0.773, 10.256, 4.936], [5.105, 5.133, 1.637], [7.132, 0.234, 6.35], [10.178, 2.084, 8.262], [8.321, 7.09, 1.653], [6.486, 9.02, 6.725], [10.225, 7.764, 4.153], [6.032, 8.372, 0.22], [1.694, 6.231, 7.282], [8.03, 4.419, 7.713], [9.067, 1.885, 1.408], [3.653, 8.152, 7.834], [1.793, 10.523, 0.464], [0.86, 6.094, 10.167], [8.717, 7.153, 6.899], [7.518, 4.056, 2.478], [3.95, 7.796, 2.36], [0.443, 2.113, 5.496], [0.16, 3.417, 10.885], [2.603, 4.115, 5.611]]}}, "run_times": ["melt and quench on the learned potential PET-MAD-S 1.6 (with VASP's single points, to correct its pressure), 6 runs (97 to 104 atoms): 7,291 to 8,956 s each on 4 vCPUs (AMD EPYC).", "r²SCAN+rVV10 relaxation in VASP, 6 runs (97 to 104 atoms): 256 to 687 s each on 16 vCPUs (AMD EPYC, Intel Xeon).", "r²SCAN response to a field in VASP, 4 runs (99 to 104 atoms): 1,018 to 2,425 s each on 16 vCPUs (AMD EPYC, Intel Xeon).", "r²SCAN+rVV10 force constants in VASP, 4 runs (99 to 104 atoms): 463 to 739 s each on 16 vCPUs (AMD EPYC).", "r²SCAN+rVV10 elastic constants in VASP, 6 runs (97 to 104 atoms): 584 to 1,148 s each on 16 vCPUs (AMD EPYC, Intel Xeon).", "HSE06 levels in VASP, 4 runs (99 to 104 atoms): 112 to 179 s each on 16 vCPUs (AMD EPYC, Intel Xeon).", "r²SCAN optical spectrum in VASP, 4 runs (99 to 104 atoms): 391 to 591 s each on 16 vCPUs (AMD EPYC, Intel Xeon).", "r²SCAN response to a field in VASP (again, by damped steps, as the Born charges had missed their sum rule), 2 runs (99 to 104 atoms): 2,072 to 2,526 s each on 16 vCPUs (AMD EPYC)."]}